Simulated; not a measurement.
{"formula": "La3Sb2Te", "space_group": "Immm", "property": "Bader charges", "method": {"name": "r²SCAN+rVV10, with Bader's analysis of the density", "program": "our DFT code", "known_error": "In our tests on over 100 crystals, our DFT code's and VASP's mean charges of an element differed by 0.01 e in the median, and by about 0.3 e at most, in perchlorates, where our DFT code's match a calculation with all the electrons."}, "notes": ["A Bader charge is not an oxidation state: in a salt it's usually smaller, and in an alloy it also counts how the atoms share the space.", "Our own script averages the atoms' charges, and gives any maximum of the density on a bond between two like atoms of a non-metal or metalloid to those atoms.", "Electrons between the atoms, as in an electride, count as an atom's unless the density has a maximum there.", "The values leave out spin–orbit coupling."], "values": {"mean_charges_e": {"La": 1.57, "Sb": -1.67, "Te": -1.37}, "mean_basin_volumes_Å3": {"La": 24.5, "Sb": 44.8, "Te": 43.5}}, "structure": {"cell": {"a": 4.603, "b": 6.502, "c": 13.808}, "sites": [["La", "2a", 0, 0, 0], ["La", "4i", 0, 0, 0.3288], ["Sb", "4j", 0.5, 0, 0.1654], ["Te", "2d", 0.5, 0, 0.5]], "relaxed_in": "r²SCAN+rVV10", "starting_structure": "a calculated one from the Alexandria database"}, "ground_state": {"method": "r²SCAN+rVV10", "program": "our DFT code", "energy_above_hull_meV_per_atom": 0, "magnetic_order": "none"}, "run_times": {"this_property": ["Our DFT code, r²SCAN+rVV10 single point with Bader charges (6 atoms, 480 k-points): 34 s on 4 vCPUs (AMD EPYC)."]}}